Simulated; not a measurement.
{"formula": "Sc2MgPd4Zn", "space_group": "R-3m", "property": "optical response and colour of a metal", "method": {"name": "r²SCAN", "program": "dft", "known_error": "In our tests on 21 metals, its reflectance near 633 nm missed the measured one by 4 percentage points in the median, but by 19 to 28 in copper, TiN and AuAl₂, and in an earlier test by 38 in VN."}, "notes": ["The spectrum is that of independent particles, without local fields or spin–orbit coupling. The free electrons' damping isn't calculated, but taken as 0.1 eV. The transitions between bands are smeared by 0.1 eV, and their lifetimes, which would smooth peaks and dips, are left out.", "A reflectance is a flat surface's at normal incidence, and the colour is that of its mirror reflection in daylight. They and ε are means over polarisations. The film is free-standing and has that mean ε, and the sunlight is AM1.5G. The sphere is far smaller than the wavelength, and a value for a range is a mean over photon energy. The dip is the lowest clear local minimum from 390 to 750 nm, and its place is only rough.", "The lowest plasmon is taken as the first energy at which ε₁ rises through zero with an ε₂ under 2, or under 5 if that zero is sharp. The strongest peak of energy loss can lie far higher. Over 8 eV ε₁ often grazes zero, so the plasmon can be many eV wide, and another zero could have counted. Its energy hasn't been tested against measurement."], "structure": {"cell": {"a": 4.517, "c": 22.133}, "sites": [["Sc", "6c", 0, 0, 0.2476], ["Mg", "3a", 0, 0, 0], ["Pd", "6c", 0, 0, 0.1253], ["Pd", "6c", 0, 0, 0.3761], ["Zn", "3b", 0, 0, 0.5]], "relaxed_in": "r²SCAN", "starting_structure": "a calculated one from the Alexandria database"}, "values": {"unscreened_plasma_energy_of_free_electrons_eV": 6.3, "polarisation_of_plasmon_and_onset": "none, as they are those of the mean ε", "lowest_plasmon_eV": 11.67, "interband_onset_eV": null, "reflectance_percent": {"450 nm": 37, "550 nm": 44, "633 nm": 47, "650 nm": 47}, "permittivity_at_633_nm": {"ε1": -2.6, "ε2": 7.8}, "dip_in_reflectance": {"wavelength_nm": 390, "reflectance_percent": 35}, "interband_ε2": {"0.5 eV": 47, "0.75 eV": 20, "1 eV": 8.0, "1.25 eV": 4.2, "1.5 eV": 2.9, "2 eV": 7.5, "3 eV": 8.2, "5 eV": 8.6}, "plasmonic_quality_−ε1/ε2_at_633_nm": 0.33, "colour_CIELAB": {"L*": 71, "a*": 2, "b*": 8, "C*": 8}, "sunlight_absorbed_by_an_opaque_piece_percent": 33, "daylight_through_a_10_nm_film_percent": 47, "width_of_hyperbolic_range_eV": 0.0, "absorption_of_a_small_sphere_in_water_um2_per_um3": {"400 to 700 nm": 28, "700 to 1350 nm": 6.4}, "mean_interband_ε2_from_800_to_2500_nm": 13}, "ground_state": {"method": "r²SCAN", "program": "dft", "energy_above_hull_meV_per_atom": 11, "magnetic_order": "none"}, "notes_on_the_results": {"notes": ["The mean ε₁ first rises through zero at 2.46 eV, but with an ε₂ of 7.5 that is too damped to count as a plasmon. The lowest zero that is sharp, or has little loss, is the plasmon at 11.67 eV.", "Up to 8 eV, the mean ε₂ of the transitions between bands has local peaks of 10 at 3.7 eV and 10 at 5.2 eV. It is already over 1 at 0.3 eV, the lowest energy that is looked at, so no onset is given. A clear window, in which it stays under 1 just above the plasmon, is looked for only where the plasmon lies under 5 eV.", "Between 0.5 and 5 eV, a small sphere of it in water absorbs with its most prominent peak at 1.76 eV, where its cross-section for each volume is 37 μm² per μm³ and ε is −4.9 + 4.7i. By 5 eV that cross-section has risen further, to 52. The sphere's plasmon needs ε₁ near −3.5 and a small ε₂.", "From 4.70 eV to 4.79 eV, ε₁ is negative for one polarisation and positive for another. But to count as hyperbolic it has to be larger in size than ε₂ in both, and no such range is 0.05 eV wide. Within that stretch it comes nearest at 4.76 eV, where ε is −0.11 + 8.2i across c and 0.06 + 8.2i along c."]}, "run_times": {"this_property": ["r²SCAN single point with independent-particle optics (8 atoms, 500 k-points, 130 bands, k·p interpolation between the k-points): 79 s on 4 vCPUs (AMD EPYC)."]}}